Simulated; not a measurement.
{"formula": "Sc6CoAs2", "space_group": "P-62m", "property": "relaxed structure and formation energy", "method": {"name": "r²SCAN", "program": "dft", "known_error": "On magnetic metals in our tests, it missed measured formation enthalpies by 0.08 eV per atom and volumes by 2% on average. Its competing phases and elements may have used any of our builds. Put on one zero, their energies agreed within 0.13 meV per atom in nine of ten, but about one magnetic run in fifty ended in another state."}, "notes": ["A learned potential took the relaxation's first steps, and DFT finished it. No distortion of lower symmetry was looked for, except any that an order of spins or orbitals brings, so the crystal may be unstable against one.", "The hull is built from a list of measured and predicted phases of these elements, in the same method. Most of those were relaxed by a learned potential and then loosely by DFT, which in a few left the potential's cell as it was.", "In our tests the cohesive energies of 22 transition metals missed by 0.4 eV per atom on average, and a compound carries its elements' errors in proportion.", "The states at the Fermi level are averaged over about 0.1 eV.", "A label such as Sc1 counts that element's sites, in the structure's order.", "The formation energy is relative to hcp Sc (ferromagnetic in r²SCAN, unlike the real metal; the moments lower that metal by about 40 meV per Sc atom), ferromagnetic fcc Co (lower in r²SCAN than its usual form) and black As (not its usual form).", "Our list of phases has no other structure of this formula, so none was compared.", "r²SCAN puts the magnetic metals Cr, Fe and Co too low in energy beside many of their compounds, so one that has been made can seem unstable, most of all where that element is among its competing phases. In our tests, the formation energies of CoSb, Co₂P, Zr₂Co, HfCo₂, FeGe, FeSi and Cr₃Si lay about 0.1 to 0.2 eV per atom above measured ones, but those of Pt's alloys with Cr or Fe (CrPt₃, FePt, FePt₃ and Fe₃Pt) lay about as far below.", "r²SCAN can give a metal moments that are too large, or that the real one lacks, and can choose the wrong order."], "structure": {"cell": {"a": 7.345, "c": 3.794}, "sites": [["Sc", "3f", 0.405, 0, 0], ["Sc", "3g", 0.7556, 0, 0.5], ["Co", "1a", 0, 0, 0], ["As", "2d", "1/3", "2/3", 0.5]], "relaxed_in": "r²SCAN", "before_relaxation": {"source": "a calculated one from the Open Quantum Materials Database", "space_group": "P-62m", "cell": {"a": 7.382, "c": 3.762}, "sites": [["Sc", "3f", 0.4034, 0, 0], ["Sc", "3g", 0.7563, 0, 0.5], ["Co", "1a", 0, 0, 0], ["As", "2d", "1/3", "2/3", 0.5]]}}, "values": {"formation_energy_eV_per_atom": -0.8, "energy_above_hull_meV_per_atom": 3, "cohesive_energy_eV_per_atom": 4.65, "band_gap_eV": 0.0, "states_at_fermi_level_per_eV_per_atom": 0.54, "unenhanced_sommerfeld_coefficient_mJ_per_K2_per_mol_of_atoms": 1.28, "density_g_per_cm3": 4.48, "volume_Å3_per_atom": 19.7, "magnetic_order": "ferromagnetic", "kind_of_order_is_decided_in_this_method": true, "net_moment_μB_per_formula_unit": 3.61, "dimensions_of_bonding": 3, "is_polar": false, "nearest_neighbours_Å": {"Sc–Co": 2.61, "Sc–As": 2.83}, "neighbours": {"Sc1": "4 As at 2.93 Å, 1 Co at 2.98 Å and 6 Sc (2 at 3.20 and 4 at 3.21 Å)", "Sc2": "2 Co at 2.61 Å, 2 As at 2.83 Å and 8 Sc (2 at 3.11, 2 at 3.20 and 4 at 3.21 Å)", "Co": "9 Sc (6 at 2.61 and 3 at 2.98 Å) [tricapped trigonal prism]", "As": "9 Sc (3 at 2.83 and 6 at 2.93 Å)"}, "shortest_distances_of_other_pairs_Å": {"Co–Co": 3.79}, "lowest_mixture_of_other_formulas": [{"formula": "Sc7As3", "space_group": "I4/mcm", "share_of_atoms": 0.741, "formation_energy_eV_per_atom": -0.996, "structure_is_from": "the Materials Project"}, {"formula": "ScCo", "space_group": "Pm-3m", "share_of_atoms": 0.222, "formation_energy_eV_per_atom": -0.295, "structure_is_from": "the Materials Project"}, {"formula": "Sc", "share_of_atoms": 0.037}], "energy_above_that_mixture_meV_per_atom": 3}, "notes_on_the_results": {"notes": ["Through its 4 As, Sc1 shares edges with 8 Sc, and corners with 16 Sc (Sc–As–Sc 68 to 140°). Through its 2 As, Sc2 shares edges with 2 Sc, and corners with 12 Sc (Sc–As–Sc 68 to 140°). That count leaves out Co.", "The relaxed crystal is itself among the listed phases, one from OQMD."]}, "run_times": {"relaxation_and_ground_state": ["The learned potential PET-OMat, first guess at the structure, which DFT may not use (9 atoms): 10 s on 4 vCPUs (AMD EPYC).", "r²SCAN single point, 8 runs (9 atoms): from 15 s (297 k-points, light settings) to 69 s (637 k-points, spin-polarised) on 4 vCPUs (AMD EPYC), summing to 4.8 min.", "r²SCAN single point, 9 runs (spin-polarised): from 25 s (18 atoms, 198 k-points, light settings) to 85 s (36 atoms, 81 k-points, light settings) on 16 vCPUs (AMD EPYC), summing to 6.9 min.", "r²SCAN relaxation, 2 runs (spin-polarised, 5 steps): 21 s (9 atoms, 250 k-points) and 68 s (18 atoms, 112 k-points) on 16 vCPUs (AMD EPYC).", "r²SCAN single point with band energies (9 atoms, 637 k-points, bands at 128 k-points, spin-polarised): 33 s on 16 vCPUs (AMD EPYC).", "Together these used 2.7 vCPU-hours."]}}